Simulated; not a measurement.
{"formula": "AgPF6", "space_group": "Fm-3m", "property": "electronic permittivity and Born charges", "method": {"name": "HSE06 perturbation theory, with the ions held, on the structure from r²SCAN", "program": "dft", "known_error": "In our tests of HSE06 on 19 crystals without moments, the electronic permittivity was typically 2% from the measured one, and at worst 35% too low."}, "notes": ["The indices and the reflectance, at normal incidence, hold well below the gap and above the vibrations, and the polarisability is by Clausius and Mossotti's relation.", "Tensors have x along a and y in the plane of a and b, and a Born tensor is that of the atom at its site's listed position, with a row for each direction of the field.", "The remaining notes are on the crystal's structure and ground state.", "r²SCAN puts Cu's and Ag's filled d levels too high, so such a compound's gap is typically 1 to 2 eV too narrow, and can close."], "caution": "Some of these results are doubtful; see the notes after them.", "structure": {"cell": {"a": 8.142}, "sites": [["Ag", "4a", 0, 0, 0], ["P", "4b", 0.5, 0.5, 0.5], ["F", "24e", 0.3014, 0, 0]], "relaxed_in": "r²SCAN", "starting_structure": "a calculated one from the Materials Project"}, "values": {"electronic_permittivity": 1.79, "refractive_index": 1.34, "principal_refractive_indices": [1.337, 1.337, 1.337], "birefringence": 0.0, "reflectance_below_the_gap": 0.021, "electronic_polarisability_Å3_per_formula_unit": 6.69, "electronic_permittivity_tensor": [[1.79, 0, 0], [0, 1.79, 0], [0, 0, 1.79]], "born_charges_e": [{"site": "Ag", "mean": 1.36}, {"site": "P", "mean": 4.14}, {"site": "F", "mean": -0.92, "tensor": [[-1.57, 0, 0], [0, -0.59, 0], [0, 0, -0.59]]}]}, "ground_state": {"method": "r²SCAN", "program": "dft", "energy_above_hull_meV_per_atom": 34, "magnetic_order": "none"}, "notes_on_the_results": {"notes": ["The structure's stability wasn't tested in HSE06. In r²SCAN a vibration at Γ is imaginary, at 51i cm⁻¹.", "The remaining notes are on the crystal's structure and ground state.", "The crystal lies 34 meV per atom above another structure of this formula, one from Alexandria in space group R-3."]}, "run_times": {"this_property": ["HSE06 single point (8 atoms, 16 k-points): 7 s on 16 vCPUs (Intel Xeon).", "HSE06 DFPT permittivity and Born charges with their ground state (8 atoms, 16 k-points, further k-points of its own for the field's response): 22 s on 16 vCPUs (Intel Xeon).", "Together these used 7.7 vCPU-minutes."]}}